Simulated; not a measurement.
{"formula": "Ti3CTe3", "space_group": "P2_1/m", "property": "Bader charges", "method": {"name": "r²SCAN+rVV10, with Bader's analysis of the density", "program": "our DFT code", "known_error": "In our tests on over 100 crystals, our DFT code's and VASP's mean charges of an element differed by 0.01 e in the median, and by about 0.3 e at most, in perchlorates, where our DFT code's match a calculation with all the electrons."}, "notes": ["Sites are numbered by element in the order of the structure's list, and are given only where an element's atoms differ by 0.05 e or more.", "A Bader charge is not an oxidation state: in a salt it's usually smaller, and in an alloy it also counts how the atoms share the space.", "Our own script averages the atoms' charges, and gives any maximum of the density on a bond between two like atoms of a non-metal or metalloid to those atoms.", "Electrons between the atoms, as in an electride, count as an atom's unless the density has a maximum there.", "The values leave out spin–orbit coupling."], "values": {"mean_charges_e": {"Ti": 1.5, "C": -2.14, "Te": -0.79}, "charges_of_unlike_sites_e": {"Ti1": 1.53, "Ti2": 1.46, "Ti3": 1.5, "Te1": -0.74, "Te2": -0.86, "Te3": -0.76}, "mean_basin_volumes_Å3": {"Ti": 10.3, "C": 15.2, "Te": 32.3}}, "structure": {"cell": {"a": 7.666, "b": 3.443, "c": 10.844, "beta": 92.51}, "sites": [["Ti", "2e", 0.0847, 0.25, 0.4072], ["Ti", "2e", 0.1122, 0.25, 0.7997], ["Ti", "2e", 0.7143, 0.25, 0.387], ["C", "2e", 0.1103, 0.25, 0.6072], ["Te", "2e", 0.1388, 0.25, 0.1397], ["Te", "2e", 0.6213, 0.25, 0.6207], ["Te", "2e", 0.6244, 0.25, 0.1377]], "relaxed_in": "r²SCAN+rVV10", "starting_structure": "a calculated one from the Alexandria database"}, "ground_state": {"method": "r²SCAN+rVV10", "program": "our DFT code", "energy_above_hull_meV_per_atom": 84, "magnetic_order": "none"}, "run_times": {"this_property": ["Our DFT code, r²SCAN+rVV10 single point with Bader charges (14 atoms, 330 k-points): 33 s on 16 vCPUs (Intel Xeon)."]}}